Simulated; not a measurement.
{"formula": "FeSb2F8", "space_group": "P-1", "property": "band gap and magnetic moments under pressure", "method": {"name": "r²SCAN+U+rVV10 (U = 2.5 eV on Fe), from cells of slightly less and more volume with the shape and atoms relaxed, at 0 K", "program": "dft", "known_error": "In our tests of r²SCAN on nine mostly stiff crystals without moments, the gap's dE/d ln V was on average 1.0 eV from the measured one and its dE/dP 7 meV per GPa, though a soft crystal's error per GPa can be many times that, and those tests say nothing of a magnet's slopes."}, "notes": ["Its molecules, chains or layers are only weakly bound to one another, so the modulus, and any slope per GPa, is rough.", "The slopes leave out spin–orbit coupling, which can change them.", "The remaining notes are on the crystal's structure and ground state.", "In our tests on five chlorides and bromides, the gap in r²SCAN with a U was up to 1.5 eV too narrow. We have tested no fluoride, whose gap may be several eV too narrow.", "r²SCAN+U+rVV10 can choose the wrong magnetic order, or give one to a crystal that really has none.", "With a U, an order of the d orbitals can distort a crystal far more than it really does."], "caution": "Some of these results are doubtful; see the notes after them.", "structure": {"cell": {"a": 5.102, "b": 5.735, "c": 5.905, "alpha": 73.57, "beta": 74.88, "gamma": 77.75}, "sites": [["Fe", "1a", 0, 0, 0], ["Sb", "2i", 0.314, 0.34, 0.3344], ["F", "2i", 0.0926, 0.6309, 0.5861], ["F", "2i", 0.2233, 0.6396, 0.0537], ["F", "2i", 0.2405, 0.0575, 0.6688], ["F", "2i", 0.2762, 0.1209, 0.1432]], "relaxed_in": "r²SCAN+U+rVV10 (U = 2.5 eV on Fe)", "starting_structure": "a calculated one from the Alexandria database"}, "values": {"gap_slope_with_pressure_meV_per_GPa": -7.3, "gap_slope_with_log_volume_eV": 0.23, "least_direct_gap_slope_with_log_volume_eV": 0.28, "log_moment_slope_with_log_volume": 0.01, "hydrostatic_bulk_modulus_GPa": 31.0}, "ground_state": {"method": "r²SCAN+U+rVV10", "program": "dft", "energy_above_hull_meV_per_atom": 24, "band_gap_eV": 3.36, "band_gap_with_spin_orbit_eV": 3.31, "magnetic_order": "antiferromagnetic"}, "notes_on_the_results": {"notes": ["With 2% less and more volume (steps of 0.02 in ln V), and the shape and atoms relaxed, in the same magnetic order, the pressure changes by +0.61 and −0.63 GPa, which is a bulk modulus of 31.0 GPa. Each 1% of volume changes a by 0.41%, b by 0.98% and c by −0.30%, and the angles too.", "The r²SCAN+U+rVV10 gap changes by −4 meV when squeezed and by +5 meV when stretched, so dE/d ln V is 0.23 eV and dE/dP is −7.3 meV per GPa.", "The least direct gap changes by −3 meV when squeezed and by +8 meV when stretched, so its dE/d ln V is 0.28 eV and its dE/dP is −9.0 meV per GPa. The two sides differ, so that slope is rough.", "The integral of the spin density's size, which is 0.36 μB per atom, changes by −0.01% when squeezed and by +0.01% when stretched, so d ln m/d ln V is 0.01.", "A slope of under 1 eV in the volume is within the method's error, so even its sign is unsure.", "The remaining notes are on the crystal's structure and ground state.", "The crystal's relaxation began in space group C2/m with 11 atoms in the primitive cell, and didn't keep that symmetry."]}, "run_times": {"this_property": ["r²SCAN+U+rVV10 relaxation in a fixed cell, 11 runs (22 atoms, 144 k-points, spin-polarised): from 44 s (1 step) to 2.9 min (7 steps) on 16 vCPUs (AMD EPYC), summing to 21 min.", "r²SCAN+U+rVV10 single point with band energies, 3 runs (22 atoms, 144 k-points, spin-polarised): from 40 s (bands at 62 k-points) to 60 s (bands at 61 k-points) on 16 vCPUs (AMD EPYC), summing to 2.4 min.", "Together these used 6.3 vCPU-hours."]}}